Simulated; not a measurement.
{"formula": "Ta2CSe2", "space_group": "P-3m1", "property": "optical response and colour of a metal", "method": {"name": "r²SCAN+rVV10", "program": "dft", "known_error": "In our tests on 21 metals, its reflectance near 633 nm missed the measured one by 4 percentage points in the median, but by 19 to 28 in copper, TiN and AuAl₂, and in an earlier test by 38 in VN."}, "notes": ["The spectrum is that of independent particles, without local fields or spin–orbit coupling. The free electrons' damping isn't calculated, but taken as 0.1 eV. The transitions between bands are smeared by 0.1 eV, and their lifetimes, which would smooth peaks and dips, are left out.", "A reflectance is a flat surface's at normal incidence, and the colour is that of its mirror reflection in daylight. They and ε are means over polarisations. The film is free-standing and has that mean ε, and the sunlight is AM1.5G. The sphere is far smaller than the wavelength, and a value for a range is a mean over photon energy. The dip is the lowest clear local minimum from 390 to 750 nm, and its place is only rough.", "Local fields would change ε most for light polarised perpendicular to its layers.", "The lowest plasmon is taken as the first energy at which ε₁ rises through zero with an ε₂ under 2, or under 5 if that zero is sharp. The strongest peak of energy loss can lie far higher. Over 8 eV ε₁ often grazes zero, so the plasmon can be many eV wide, and another zero could have counted. Its energy hasn't been tested against measurement."], "values": {"unscreened_plasma_energy_of_free_electrons_eV": 3.25, "least_unscreened_plasma_energy_over_polarisations_eV": 0.71, "polarisation_of_plasmon_and_onset": "across c", "lowest_plasmon_eV": 22.07, "interband_onset_eV": null, "reflectance_percent": {"450 nm": 32, "550 nm": 31, "633 nm": 44, "650 nm": 45}, "permittivity_at_633_nm": {"ε1": 6.1, "ε2": 8.0}, "dip_in_reflectance": {"wavelength_nm": 490, "reflectance_percent": 31}, "interband_ε2": {"0.5 eV": 37, "0.75 eV": 38, "1 eV": 28, "1.25 eV": 14, "1.5 eV": 8.1, "2 eV": 8.0, "3 eV": 10, "5 eV": 9.8}, "colour_CIELAB": {"L*": 65, "a*": 9, "b*": 3, "C*": 10}, "sunlight_absorbed_by_an_opaque_piece_percent": 52, "daylight_through_a_10_nm_film_percent": 48, "width_of_hyperbolic_range_eV": 0.0, "absorption_of_a_small_sphere_in_water_um2_per_um3": {"400 to 700 nm": 15, "700 to 1350 nm": 6.1}, "mean_interband_ε2_from_800_to_2500_nm": 25}, "structure": {"cell": {"a": 3.32, "c": 9.048}, "sites": [["Ta", "2d", "1/3", "2/3", 0.1269], ["C", "1a", 0, 0, 0], ["Se", "2d", "1/3", "2/3", 0.6772]], "relaxed_in": "r²SCAN+rVV10", "starting_structure": "a calculated one from the Open Quantum Materials Database"}, "ground_state": {"method": "r²SCAN+rVV10", "program": "dft", "energy_above_hull_meV_per_atom": 0, "magnetic_order": "none"}, "notes_on_the_results": {"notes": ["The free electrons' plasma energy is 3.25 eV (3.9 across c and 0.7 along c). The plasmon is given for light polarised across c, where the crystal conducts best. That polarisation's ε₁ first rises through zero at 2.12 eV, but with an ε₂ of 5.5 that is too damped to count as a plasmon. The lowest zero that is sharp, or has little loss, is the plasmon at 22.07 eV.", "Up to 8 eV, the mean ε₂ of the transitions between bands has local peaks of 38 at 0.7 eV and 17 at 4.4 eV. For light polarised across c, the ε₂ of the transitions between bands is already over 1 at 0.3 eV, the lowest energy that is looked at, so no onset is given. A clear window, in which it stays under 1 just above the plasmon, is looked for only where the plasmon lies under 5 eV.", "At 633 nm, by axis, ε is −2.0 + 7.3i across c and 22 + 9.3i along c.", "Between 0.5 and 5 eV, a small sphere of it in water absorbs with its most prominent peak at 2.08 eV, where its cross-section for each volume is 22 μm² per μm³ and ε is −0.66 + 5.8i for the polarisation that absorbs most. By 5 eV that cross-section has risen further, to 47. The sphere's plasmon needs ε₁ near −3.5 and a small ε₂.", "From 0.3 eV, the lowest energy that is looked at, to 2.11 eV, ε₁ is negative for one polarisation and positive for another, and that is the widest of several such stretches. But to count as hyperbolic it has to be larger in size than ε₂ in both, and no such range is 0.05 eV wide. Within that stretch it comes nearest at 0.30 eV, where ε is −89 + 90i across c and 13 + 4.3i along c."]}, "run_times": {"this_property": ["r²SCAN+rVV10 single point with independent-particle optics (5 atoms, 845 k-points, 37 empty bands, k·p interpolation between the k-points): 16 min on 4 vCPUs (AMD EPYC)."]}}